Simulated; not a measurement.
{"formula": "AgAuZn", "space_group": "Cm", "property": "optical response and colour of a metal", "method": {"name": "r²SCAN", "program": "dft", "known_error": "In our tests on 21 metals, its reflectance near 633 nm missed the measured one by 4 percentage points in the median, but by 19 to 28 in copper, TiN and AuAl₂, and in an earlier test by 38 in VN."}, "notes": ["The spectrum is that of independent particles, without local fields or spin–orbit coupling. The free electrons' damping isn't calculated, but taken as 0.1 eV. The transitions between bands are smeared by 0.1 eV, and their lifetimes, which would smooth peaks and dips, are left out.", "A reflectance is a flat surface's at normal incidence, and the colour is that of its mirror reflection in daylight. They and ε are means over polarisations. The film is free-standing and has that mean ε, and the sunlight is AM1.5G. The sphere is far smaller than the wavelength, and a value for a range is a mean over photon energy.", "r²SCAN puts the filled d bands of Ag and Au too high, so any transitions from them begin too low, in a true metal by some tenths of an eV.", "The lowest plasmon is taken as the first energy at which ε₁ rises through zero with an ε₂ under 2, or under 5 if that zero is sharp."], "caution": "The crystal's structure or ground state is in some doubt; see the notes after the results.", "values": {"unscreened_plasma_energy_of_free_electrons_eV": 8.61, "least_unscreened_plasma_energy_over_polarisations_eV": 8.18, "polarisation_of_plasmon_and_onset": "none, as they are those of the mean ε", "lowest_plasmon_eV": null, "interband_onset_eV": null, "reflectance_percent": {"450 nm": 64, "550 nm": 74, "633 nm": 85, "650 nm": 87}, "permittivity_at_633_nm": {"ε1": -16, "ε2": 5.7}, "interband_ε2": {"0.5 eV": 80, "0.75 eV": 29, "1 eV": 14, "1.25 eV": 7.8, "1.5 eV": 5.3, "2 eV": 4.9, "3 eV": 5.8, "5 eV": 4.0}, "plasmonic_quality_−ε1/ε2_at_633_nm": 2.8, "colour_CIELAB": {"L*": 90, "a*": 4, "b*": 9, "C*": 10}, "sunlight_absorbed_by_an_opaque_piece_percent": 16, "daylight_through_a_10_nm_film_percent": 41, "width_of_hyperbolic_range_eV": 0.0, "absorption_of_a_small_sphere_in_water_um2_per_um3": {"400 to 700 nm": 24, "700 to 1350 nm": 1.0}, "mean_interband_ε2_from_800_to_2500_nm": 22}, "structure": {"cell": {"a": 8.583, "b": 4.121, "c": 5.648, "beta": 102.58}, "sites": [["Ag", "2a", 0, 0, 0], ["Ag", "2a", 0.3291, 0, 0.1779], ["Au", "2a", 0.3349, 0, 0.683], ["Au", "2a", 0.6605, 0, 0.3599], ["Zn", "2a", 0.6666, 0, 0.8493], ["Zn", "2a", 0.9958, 0, 0.5034]], "relaxed_in": "r²SCAN", "starting_structure": "a calculated one from the Alexandria database"}, "ground_state": {"method": "r²SCAN", "program": "dft", "energy_above_hull_meV_per_atom": 47, "magnetic_order": "none"}, "notes_on_the_results": {"notes": ["The free electrons' plasma energy is 8.61 eV (8.9 along a, 8.7 along b and 8.2 perpendicular to the ab plane). The mean ε₁ first rises through zero at 7.13 eV, but with an ε₂ of 3.1 that is too damped to count as a plasmon. With such a loss a zero counts only if its width is under a fifth of its energy, and this one's width is more than that energy. The mean ε has no plasmon up to 22 eV.", "Up to 8 eV, the mean ε₂ of the transitions between bands has a local peak of 6.8 at 2.6 eV. It is already over 1 at 0.3 eV, the lowest energy that is looked at, so no onset is given.", "At 633 nm, depending on the polarisation, the reflectance runs from 83 to 87%, a contrast of 4 points.", "The absorption of a small sphere of it in water has no strong, clear peak between 0.5 and 5 eV, but rises to 102 μm² per μm³ by 5 eV. The sphere's plasmon needs ε₁ near −3.5 and a small ε₂.", "From 6.69 eV to 7.36 eV, ε₁ is negative for one polarisation and positive for another. But to count as hyperbolic it has to be larger in size than ε₂ in both, and no such range is 0.05 eV wide. Within that stretch it comes nearest at 6.94 eV, where ε is −0.14 + 3.0i at 22° from a and 0.15 + 3.3i at 35° from c.", "The remaining notes are on the crystal's structure and ground state.", "The crystal lies 47 meV per atom above another structure of this formula, one built by analogy with a form of CeAuZn, in space group P6_3/mmc."]}, "run_times": {"this_property": ["r²SCAN single point with independent-particle optics (6 atoms, 648 k-points, 324-point k-mesh for the optics, 82 bands, k·p interpolation between the k-points): 84 s on 4 vCPUs (Intel Xeon)."]}}